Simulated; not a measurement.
{"material": "amorphous CaO on GaSb", "family": "amorphous insulators on silicon, germanium and other cubic channels", "design": {"channel": "GaSb", "host": "Ca", "guest": null, "share": 0.1, "nitrogen": 0}, "what": "one periodic stack of amorphous CaO and GaSb(001), with two interfaces", "formula": "Ca84Ga48O96Sb40", "method": "A stack is periodic, with two abrupt interfaces on GaSb(001), and has no native oxide, interlayer, hydrogen or fixed charge. Both of the channel's faces end in Ga. The insulator has just enough extra anions to take the electrons of the faces' cut bonds. The insulator was melted and quenched between the faces by the learned potential PET-MAD, with every mass set to 25 u, under restraints that keep the channel whole, its back bonds free of anions, the anions apart and the film unpolarised. Then r²SCAN relaxed it for up to about eight steps at one k-point, with the channel's inner planes held, and lined up the two sides by the potentials at their atoms. The insulator's edges are medians over 6 cells of the glass alone, which PET-MAD quenched and r²SCAN relaxed. They are from PBE0 with 1/ε∞ of exact exchange, in one snapshot of PET-MAD's zero-point and 300 K vibrations. The channel's edges are HSE06's at r²SCAN's lattice, with the valence edge raised as spin–orbit coupling raises r²SCAN's. The code is our DFT code, but for the channel's lattice and spin–orbit shift and the glass's ε∞, which are VASP's.", "check_against_measurements": {"summary": "This method failed its check, against internal photoemission from one group on 12 channels and photoemission from seven groups on silicon. Between channels, a change in the insulator's conduction edge over the channel's valence edge was 0.68 eV off (root mean square), where 0.5 was allowed and predicting no change gives 0.70. A change of insulator was 0.69 eV off for electrons, against 0.64, and 0.87 for holes, against 0.92. Without silica, both were about twice as far off as predicting no change. Against internal photoemission, the conduction edges of insulators other than silica lay 0.5 eV too low on silicon, on average, and 0.5 eV too high on germanium. Barriers for holes were 0.7 eV too high on average, and Al₂O₃'s and HfO₂'s on silicon 0.9 to 2.3 eV too high. Nine of the alloy channels weren't compared, SiGe among them. The channel's gap, which the barrier for electrons subtracts, is unchecked, as are the density, the permittivity and the bonds.", "properties": {}}, "caveats": ["The potential feels no long-range field, and it sets where the ions near the interface end up, and so the interface's dipole. Melting eight pairs again in r²SCAN moved their mean barriers by up to 0.7 eV, and the standard errors leave that out.", "A stack has a gap if r²SCAN gives it over 0.3 eV at its one k-point. The others are averaged in, and the mean is unsound if they are the majority.", "By our own rule, a cell is partly crystallised if its cations' strongest Bragg peak is over half a perfect crystal's. Glassy ones have 0.15 to 0.4 of it, and some lie between.", "The hybrid's gaps of these glasses can miss those of real films by about 2 eV either way. Silica's is 9.9 eV against a measured 8.9 (Afanas'ev and Stesmans, 2000)."], "this_stack": {"electron_barrier_ev": 1.738, "hole_barrier_ev": 2.513, "r2scan_gap_at_one_k_point_ev": 1.127}, "mean_of_all_stacks": {"electron_barrier_ev": 1.377, "hole_barrier_ev": 2.875, "percent_with_a_gap": 100.0}, "partly_crystallised": false, "strongest_bragg_peak_of_the_cations": 0.254, "mean_atom_of_the_channel_faces": {"bonds_to_insulator_anions": 2.062, "bonds_to_insulator_cations": 0.125, "bonds_along_the_face": 0.0, "share_with_under_four_bonds": 0.0}, "largest_force_left_ev_angstrom": 0.039, "quench_ps": 14.1, "structure_from_learned_potential": {"lattice_angstrom": [[12.272, 0.0, 0.0], [0.0, 12.272, 0.0], [0.0, 0.0, 40.989]], "sites_fractional": [["Ga", 0.0226, 0.036, 0.3671], ["Ga", 0.2379, 0.2142, 0.3751], ["Ga", 0.041, 0.5284, 0.3717], ["Ga", 0.2407, 0.7386, 0.3786], ["Ga", 0.5369, 0.0247, 0.3801], ["Ga", 0.7499, 0.2253, 0.3787], ["Ga", 0.5191, 0.5205, 0.385], ["Ga", 0.704, 0.7249, 0.3732], ["Sb", 0.1359, 0.3701, 0.3382], ["Sb", 0.3868, 0.1183, 0.3398], ["Sb", 0.1305, 0.8746, 0.3372], ["Sb", 0.3833, 0.6258, 0.3427], ["Sb", 0.626, 0.3741, 0.3434], ["Sb", 0.8759, 0.1369, 0.3334], ["Sb", 0.6211, 0.8792, 0.3363], ["Sb", 0.8752, 0.6264, 0.3372], ["Ga", 0.0051, 0.2588, 0.2982], ["Ga", 0.2554, 0.0002, 0.3004], ["Ga", 0.001, 0.7524, 0.2999], ["Ga", 0.257, 0.5029, 0.3012], ["Ga", 0.5041, 0.2535, 0.3018], ["Ga", 0.7528, 0.9998, 0.2988], ["Ga", 0.4975, 0.7488, 0.3], ["Ga", 0.7482, 0.4953, 0.3016], ["Sb", 0.125, 0.125, 0.262], ["Sb", 0.375, 0.375, 0.262], ["Sb", 0.125, 0.625, 0.262], ["Sb", 0.375, 0.875, 0.262], ["Sb", 0.625, 0.125, 0.262], ["Sb", 0.875, 0.375, 0.262], ["Sb", 0.625, 0.625, 0.262], ["Sb", 0.875, 0.875, 0.262], ["Ga", 0.0, 0.0, 0.2245], ["Ga", 0.25, 0.25, 0.2245], ["Ga", 0.0, 0.5, 0.2245], ["Ga", 0.25, 0.75, 0.2245], ["Ga", 0.5, 0.0, 0.2245], ["Ga", 0.75, 0.25, 0.2245], ["Ga", 0.5, 0.5, 0.2245], ["Ga", 0.75, 0.75, 0.2245], ["Sb", 0.125, 0.375, 0.1871], ["Sb", 0.375, 0.125, 0.1871], ["Sb", 0.125, 0.875, 0.1871], ["Sb", 0.375, 0.625, 0.1871], ["Sb", 0.625, 0.375, 0.1871], ["Sb", 0.875, 0.125, 0.1871], ["Sb", 0.625, 0.875, 0.1871], ["Sb", 0.875, 0.625, 0.1871], ["Ga", 0.0, 0.25, 0.1497], ["Ga", 0.25, 0.0, 0.1497], ["Ga", 0.0, 0.75, 0.1497], ["Ga", 0.25, 0.5, 0.1497], ["Ga", 0.5, 0.25, 0.1497], ["Ga", 0.75, 0.0, 0.1497], ["Ga", 0.5, 0.75, 0.1497], ["Ga", 0.75, 0.5, 0.1497], ["Sb", 0.125, 0.125, 0.1123], ["Sb", 0.375, 0.375, 0.1123], ["Sb", 0.125, 0.625, 0.1123], ["Sb", 0.375, 0.875, 0.1123], ["Sb", 0.625, 0.125, 0.1123], ["Sb", 0.875, 0.375, 0.1123], ["Sb", 0.625, 0.625, 0.1123], ["Sb", 0.875, 0.875, 0.1123], ["Ga", 0.9972, 0.0014, 0.0734], ["Ga", 0.2513, 0.2514, 0.073], ["Ga", 0.001, 0.4968, 0.0766], ["Ga", 0.2495, 0.7553, 0.073], ["Ga", 0.4933, 0.0082, 0.0765], ["Ga", 0.7503, 0.2549, 0.0726], ["Ga", 0.4937, 0.5001, 0.0724], ["Ga", 0.7417, 0.7601, 0.076], ["Sb", 0.1219, 0.3815, 0.0364], ["Sb", 0.3798, 0.1272, 0.0343], ["Sb", 0.1245, 0.8803, 0.034], ["Sb", 0.3634, 0.6252, 0.0332], ["Sb", 0.6205, 0.3761, 0.0333], ["Sb", 0.8818, 0.1344, 0.034], ["Sb", 0.6044, 0.8815, 0.0404], ["Sb", 0.8743, 0.6218, 0.0422], ["Ga", 0.0332, 0.2378, 0.996], ["Ga", 0.2328, 0.0249, 0.9959], ["Ga", 0.0156, 0.7263, 0.0018], ["Ga", 0.2019, 0.5344, 0.9954], ["Ga", 0.5326, 0.222, 0.9928], ["Ga", 0.7229, 0.0292, 0.0044], ["Ga", 0.5006, 0.6858, 0.9874], ["Ga", 0.7298, 0.5294, 0.0003], ["O", 0.7077, 0.573, 0.6076], ["Ca", 0.584, 0.435, 0.9328], ["Ca", 0.3425, 0.5657, 0.9193], ["O", 0.7307, 0.2917, 0.5441], ["Ca", 0.1613, 0.3853, 0.4296], ["O", 0.2845, 0.2628, 0.4149], ["O", 0.9168, 0.7194, 0.8985], ["O", 0.2035, 0.092, 0.5348], ["O", 0.1357, 0.1073, 0.3891], ["Ca", 0.1282, 0.2514, 0.5077], ["Ca", 0.5789, 0.3312, 0.8623], ["O", 0.918, 0.7625, 0.9692], ["Ca", 0.8634, 0.6181, 0.4152], ["Ca", 0.1347, 0.1293, 0.934], ["Ca", 0.8123, 0.3466, 0.6581], ["Ca", 0.7531, 0.957, 0.4099], ["Ca", 0.7006, 0.7566, 0.7275], ["O", 0.091, 0.6489, 0.8155], ["Ca", 0.0081, 0.605, 0.863], ["Ca", 0.5274, 0.3414, 0.6917], ["Ca", 0.9896, 0.7198, 0.5477], ["Ca", 0.585, 0.8891, 0.6693], ["Ca", 0.4146, 0.2884, 0.4578], ["Ca", 0.1135, 0.6131, 0.6767], ["O", 0.1941, 0.5223, 0.882], ["Ca", 0.7901, 0.1336, 0.512], ["Ca", 0.2647, 0.9528, 0.5735], ["Ca", 0.2845, 0.8386, 0.6571], ["O", 0.0886, 0.618, 0.9796], ["Ca", 0.401, 0.5804, 0.4669], ["Ca", 0.2472, 0.6215, 0.8375], ["Ca", 0.77, 0.7926, 0.9972], ["O", 0.3669, 0.4998, 0.8252], ["O", 0.429, 0.9486, 0.6522], ["O", 0.4833, 0.4148, 0.7431], ["Ca", 0.892, 0.8727, 0.4781], ["Ca", 0.9098, 0.6054, 0.4884], ["O", 0.3934, 0.0975, 0.4567], ["Ca", 0.9059, 0.8247, 0.6929], ["Ca", 0.0611, 0.3443, 0.6482], ["Ca", 0.4357, 0.7625, 0.5235], ["O", 0.0087, 0.2619, 0.9518], ["Ca", 0.671, 0.8969, 0.5147], ["Ca", 0.3248, 0.5963, 0.6446], ["O", 0.5504, 0.7372, 0.6357], ["Ca", 0.7038, 0.6059, 0.8057], ["Ca", 0.6609, 0.6876, 0.453], ["Ca", 0.6477, 0.4078, 0.5855], ["Ca", 0.3619, 0.365, 0.631], ["Ca", 0.2121, 0.1086, 0.4411], ["O", 0.6149, 0.4512, 0.8212], ["O", 0.0159, 0.449, 0.4904], ["O", 0.9312, 0.2051, 0.657], ["O", 0.4575, 0.4459, 0.8928], ["O", 0.199, 0.4663, 0.6498], ["O", 0.2849, 0.6814, 0.6912], ["Ca", 0.6142, 0.5864, 0.6654], ["Ca", 0.5964, 0.1005, 0.4551], ["O", 0.5484, 0.9514, 0.4187], ["Ca", 0.9211, 0.6, 0.9406], ["O", 0.7845, 0.4791, 0.9621], ["Ca", 0.5053, 0.6531, 0.5888], ["Ca", 0.1639, 0.8643, 0.5021], ["O", 0.6061, 0.8011, 0.5579], ["Ca", 0.1591, 0.4404, 0.5923], ["O", 0.4782, 0.3157, 0.5813], ["O", 0.7055, 0.3316, 0.9007], ["Ca", 0.8449, 0.3344, 0.9352], ["O", 0.7446, 0.9187, 0.7007], ["Ca", 0.5338, 0.858, 0.8681], ["Ca", 0.5541, 0.179, 0.6126], ["Ca", 0.8601, 0.2313, 0.5881], ["Ca", 0.3982, 0.4497, 0.5456], ["O", 0.6042, 0.2915, 0.4736], ["O", 0.0643, 0.97, 0.4645], ["O", 0.0759, 0.5787, 0.5673], ["O", 0.4205, 0.7245, 0.8913], ["Ca", 0.9686, 0.6466, 0.7757], ["Ca", 0.3851, 0.0676, 0.51], ["Ca", 0.7621, 0.721, 0.8687], ["Ca", 0.0603, 0.8636, 0.4192], ["O", 0.2411, 0.5086, 0.4587], ["Ca", 0.9492, 0.1077, 0.4424], ["O", 0.9643, 0.7315, 0.4421], ["Ca", 0.9276, 0.3703, 0.4502], ["O", 0.4971, 0.8141, 0.9621], ["Ca", 0.0204, 0.0423, 0.5438], ["Ca", 0.5086, 0.9055, 0.5995], ["O", 0.9474, 0.4901, 0.6605], ["Ca", 0.599, 0.9629, 0.9429], ["Ca", 0.8577, 0.8616, 0.9267], ["O", 0.2412, 0.9882, 0.9525], ["O", 0.7015, 0.4327, 0.6946], ["Ca", 0.7883, 0.4656, 0.8713], ["O", 0.4557, 0.4871, 0.6676], ["O", 0.1308, 0.6385, 0.3865], ["Ca", 0.9108, 0.5522, 0.6063], ["O", 0.6117, 0.7329, 0.8349], ["O", 0.4936, 0.4681, 0.4266], ["Ca", 0.2338, 0.6817, 0.576], ["Ca", 0.461, 0.388, 0.7959], ["O", 0.474, 0.2696, 0.954], ["O", 0.5932, 0.0667, 0.5106], ["Ca", 0.1262, 0.6413, 0.444], ["O", 0.624, 0.1118, 0.9809], ["O", 0.2463, 0.7946, 0.421], ["Ca", 0.4036, 0.5732, 0.7169], ["O", 0.9434, 0.4592, 0.9036], ["O", 0.0782, 0.6994, 0.4992], ["O", 0.8453, 0.5383, 0.5362], ["Ca", 0.7201, 0.6565, 0.55], ["O", 0.9925, 0.6776, 0.7194], ["Ca", 0.0521, 0.8448, 0.6142], ["O", 0.5001, 0.7368, 0.4701], ["O", 0.9701, 0.3777, 0.5974], ["Ca", 0.0526, 0.0883, 0.6326], ["O", 0.4305, 0.2418, 0.853], ["Ca", 0.7363, 0.7487, 0.6265], ["O", 0.7859, 0.026, 0.4606], ["O", 0.0775, 0.239, 0.4534], ["O", 0.3471, 0.537, 0.593], ["Ca", 0.6648, 0.3891, 0.4319], ["O", 0.7852, 0.6163, 0.7566], ["Ca", 0.588, 0.6954, 0.9259], ["O", 0.213, 0.244, 0.6182], ["O", 0.6866, 0.954, 0.6244], ["O", 0.7781, 0.5092, 0.457], ["O", 0.1975, 0.3736, 0.5438], ["O", 0.6509, 0.1198, 0.3931], ["O", 0.711, 0.2715, 0.6197], ["O", 0.6824, 0.8455, 0.9048], ["Ca", 0.5142, 0.5835, 0.8562], ["O", 0.3395, 0.6075, 0.5205], ["O", 0.4111, 0.0701, 0.5853], ["O", 0.3748, 0.7965, 0.578], ["O", 0.7659, 0.9459, 0.9684], ["Ca", 0.9637, 0.4011, 0.5411], ["O", 0.77, 0.7441, 0.4963], ["O", 0.1656, 0.1629, 0.9873], ["O", 0.4548, 0.2293, 0.6549], ["O", 0.3852, 0.2661, 0.512], ["O", 0.9569, 0.208, 0.5254], ["O", 0.8805, 0.7574, 0.5915], ["Ca", 0.3325, 0.0961, 0.6378], ["O", 0.1083, 0.8587, 0.5575], ["O", 0.1711, 0.716, 0.6299], ["Ca", 0.412, 0.1656, 0.9028], ["Ca", 0.6449, 0.4972, 0.7412], ["O", 0.9367, 0.0634, 0.5915], ["O", 0.5838, 0.5217, 0.5426], ["O", 0.8109, 0.271, 0.4173], ["O", 0.6421, 0.6054, 0.3944], ["O", 0.2387, 0.4639, 0.9574], ["O", 0.9566, 0.9331, 0.6539], ["Ca", 0.4054, 0.879, 0.4478], ["Ca", 0.7079, 0.4362, 0.5097], ["O", 0.6548, 0.6577, 0.9878], ["Ca", 0.813, 0.0418, 0.6602], ["O", 0.9371, 0.986, 0.4012], ["Ca", 0.3603, 0.8664, 0.9293], ["O", 0.7574, 0.7762, 0.4123], ["Ca", 0.8154, 0.9337, 0.5831], ["Ca", 0.5568, 0.2385, 0.5284], ["Ca", 0.316, 0.3781, 0.8656], ["O", 0.4789, 0.5791, 0.9553], ["Ca", 0.169, 0.533, 0.512], ["O", 0.4643, 0.9889, 0.9048], ["Ca", 0.3014, 0.2996, 0.9671], ["O", 0.0029, 0.4871, 0.4141], ["O", 0.667, 0.5794, 0.8923], ["Ca", 0.8601, 0.5635, 0.7022], ["O", 0.8496, 0.5957, 0.8352], ["O", 0.3397, 0.8945, 0.5003], ["Ca", 0.2997, 0.2211, 0.5657], ["O", 0.8436, 0.9617, 0.529], ["O", 0.2434, 0.2541, 0.9146], ["O", 0.1938, 0.9701, 0.6258], ["O", 0.5674, 0.6461, 0.7192], ["Ca", 0.1136, 0.4056, 0.9184], ["O", 0.7716, 0.6986, 0.6783]]}, "structure_after_r2scan": {"lattice_angstrom": [[12.272, 0.0, 0.0], [0.0, 12.272, 0.0], [0.0, 0.0, 40.989]], "sites_fractional": [["Ga", 0.0136, 0.0246, 0.3662], ["Ga", 0.2297, 0.2072, 0.3752], ["Ga", 0.0335, 0.521, 0.3718], ["Ga", 0.2288, 0.7326, 0.3788], ["Ga", 0.5252, 0.0142, 0.3783], ["Ga", 0.738, 0.2137, 0.3774], ["Ga", 0.5238, 0.52, 0.3827], ["Ga", 0.7094, 0.7266, 0.372], ["Sb", 0.1348, 0.3682, 0.3384], ["Sb", 0.3809, 0.1164, 0.3393], ["Sb", 0.1285, 0.8705, 0.3362], ["Sb", 0.3789, 0.6247, 0.3433], ["Sb", 0.6228, 0.3691, 0.3425], ["Sb", 0.8726, 0.1334, 0.3329], ["Sb", 0.6191, 0.876, 0.3351], ["Sb", 0.8746, 0.6248, 0.3367], ["Ga", 0.0036, 0.2578, 0.2985], ["Ga", 0.2528, 0.9982, 0.3], ["Ga", 0.9996, 0.7499, 0.2994], ["Ga", 0.256, 0.5014, 0.3014], ["Ga", 0.5007, 0.2507, 0.3015], ["Ga", 0.7508, 0.9979, 0.2985], ["Ga", 0.4936, 0.7455, 0.3], ["Ga", 0.7467, 0.4938, 0.3016], ["Sb", 0.125, 0.125, 0.262], ["Sb", 0.375, 0.375, 0.262], ["Sb", 0.125, 0.625, 0.262], ["Sb", 0.375, 0.875, 0.262], ["Sb", 0.625, 0.125, 0.262], ["Sb", 0.875, 0.375, 0.262], ["Sb", 0.625, 0.625, 0.262], ["Sb", 0.875, 0.875, 0.262], ["Ga", 0.0, 0.0, 0.2245], ["Ga", 0.25, 0.25, 0.2245], ["Ga", 0.0, 0.5, 0.2245], ["Ga", 0.25, 0.75, 0.2245], ["Ga", 0.5, 0.0, 0.2245], ["Ga", 0.75, 0.25, 0.2245], ["Ga", 0.5, 0.5, 0.2245], ["Ga", 0.75, 0.75, 0.2245], ["Sb", 0.125, 0.375, 0.1871], ["Sb", 0.375, 0.125, 0.1871], ["Sb", 0.125, 0.875, 0.1871], ["Sb", 0.375, 0.625, 0.1871], ["Sb", 0.625, 0.375, 0.1871], ["Sb", 0.875, 0.125, 0.1871], ["Sb", 0.625, 0.875, 0.1871], ["Sb", 0.875, 0.625, 0.1871], ["Ga", 0.0, 0.25, 0.1497], ["Ga", 0.25, 0.0, 0.1497], ["Ga", 0.0, 0.75, 0.1497], ["Ga", 0.25, 0.5, 0.1497], ["Ga", 0.5, 0.25, 0.1497], ["Ga", 0.75, 0.0, 0.1497], ["Ga", 0.5, 0.75, 0.1497], ["Ga", 0.75, 0.5, 0.1497], ["Sb", 0.125, 0.125, 0.1123], ["Sb", 0.375, 0.375, 0.1123], ["Sb", 0.125, 0.625, 0.1123], ["Sb", 0.375, 0.875, 0.1123], ["Sb", 0.625, 0.125, 0.1123], ["Sb", 0.875, 0.375, 0.1123], ["Sb", 0.625, 0.625, 0.1123], ["Sb", 0.875, 0.875, 0.1123], ["Ga", 0.9977, 0.0002, 0.0733], ["Ga", 0.2519, 0.2502, 0.0731], ["Ga", 0.0018, 0.4956, 0.0768], ["Ga", 0.2505, 0.7541, 0.0729], ["Ga", 0.4952, 0.0064, 0.0764], ["Ga", 0.7501, 0.2547, 0.0726], ["Ga", 0.4933, 0.4987, 0.0722], ["Ga", 0.7416, 0.7596, 0.0762], ["Sb", 0.1199, 0.3773, 0.0364], ["Sb", 0.3789, 0.1238, 0.0343], ["Sb", 0.1233, 0.8765, 0.0336], ["Sb", 0.3623, 0.6222, 0.0329], ["Sb", 0.619, 0.3732, 0.0327], ["Sb", 0.8782, 0.13, 0.0338], ["Sb", 0.6008, 0.8746, 0.0397], ["Sb", 0.8723, 0.6197, 0.0424], ["Ga", 0.0306, 0.232, 0.9963], ["Ga", 0.2326, 0.0204, 0.9958], ["Ga", 0.014, 0.7212, 0.0014], ["Ga", 0.2002, 0.5278, 0.9956], ["Ga", 0.5297, 0.2152, 0.9926], ["Ga", 0.7203, 0.0233, 0.0035], ["Ga", 0.5009, 0.6828, 0.9874], ["Ga", 0.7288, 0.5279, 0.0002], ["O", 0.6918, 0.5363, 0.6096], ["Ca", 0.578, 0.4256, 0.9346], ["Ca", 0.34, 0.5596, 0.92], ["O", 0.7069, 0.2618, 0.5434], ["Ca", 0.1422, 0.362, 0.4324], ["O", 0.2709, 0.2459, 0.4165], ["O", 0.9125, 0.7116, 0.8975], ["O", 0.1797, 0.0583, 0.5359], ["O", 0.1262, 0.1004, 0.3866], ["Ca", 0.104, 0.2163, 0.5092], ["Ca", 0.5724, 0.3229, 0.864], ["O", 0.9189, 0.7589, 0.9681], ["Ca", 0.8418, 0.5916, 0.4138], ["Ca", 0.129, 0.1219, 0.9347], ["Ca", 0.7919, 0.3136, 0.6579], ["Ca", 0.738, 0.9494, 0.4084], ["Ca", 0.6774, 0.7243, 0.7274], ["O", 0.0798, 0.6253, 0.8145], ["Ca", 0.0018, 0.5915, 0.863], ["Ca", 0.5054, 0.3077, 0.6937], ["Ca", 0.9691, 0.6883, 0.5477], ["Ca", 0.5598, 0.855, 0.6691], ["Ca", 0.3895, 0.2546, 0.4612], ["Ca", 0.0937, 0.5813, 0.677], ["O", 0.1894, 0.5139, 0.8823], ["Ca", 0.7688, 0.1035, 0.5118], ["Ca", 0.2399, 0.9218, 0.5748], ["Ca", 0.2552, 0.809, 0.6593], ["O", 0.0872, 0.6121, 0.9796], ["Ca", 0.3869, 0.5627, 0.4654], ["Ca", 0.2375, 0.6059, 0.8359], ["Ca", 0.7718, 0.7884, 0.9969], ["O", 0.3599, 0.4852, 0.8263], ["O", 0.4024, 0.9137, 0.653], ["O", 0.4638, 0.3837, 0.7447], ["Ca", 0.8664, 0.845, 0.4759], ["Ca", 0.8909, 0.5793, 0.4873], ["O", 0.3698, 0.0683, 0.4574], ["Ca", 0.8824, 0.7933, 0.6942], ["Ca", 0.0416, 0.3127, 0.6484], ["Ca", 0.4129, 0.7358, 0.5234], ["O", 0.0049, 0.2551, 0.9519], ["Ca", 0.6462, 0.8644, 0.5135], ["Ca", 0.3078, 0.5671, 0.6454], ["O", 0.528, 0.7016, 0.6355], ["Ca", 0.6932, 0.587, 0.8061], ["Ca", 0.6409, 0.665, 0.4505], ["Ca", 0.6287, 0.3756, 0.586], ["Ca", 0.341, 0.3337, 0.6325], ["Ca", 0.1933, 0.0831, 0.4388], ["O", 0.604, 0.434, 0.821], ["O", 0.0018, 0.4226, 0.489], ["O", 0.9118, 0.1743, 0.6587], ["O", 0.4528, 0.4372, 0.894], ["O", 0.1795, 0.4368, 0.6501], ["O", 0.2638, 0.6495, 0.6919], ["Ca", 0.594, 0.5502, 0.6657], ["Ca", 0.5766, 0.0771, 0.4553], ["O", 0.5311, 0.9398, 0.4168], ["Ca", 0.9204, 0.5949, 0.9408], ["O", 0.7825, 0.4773, 0.9618], ["Ca", 0.4836, 0.6213, 0.5878], ["Ca", 0.1394, 0.8406, 0.5021], ["O", 0.5879, 0.7734, 0.5584], ["Ca", 0.1411, 0.4108, 0.5928], ["O", 0.4585, 0.2847, 0.5821], ["O", 0.7021, 0.323, 0.902], ["Ca", 0.8411, 0.329, 0.9369], ["O", 0.7189, 0.8867, 0.7006], ["Ca", 0.5297, 0.8481, 0.8677], ["Ca", 0.5333, 0.1474, 0.6135], ["Ca", 0.8416, 0.2006, 0.5856], ["Ca", 0.3797, 0.4196, 0.5461], ["O", 0.5757, 0.2668, 0.473], ["O", 0.038, 0.9398, 0.4635], ["O", 0.0567, 0.5464, 0.5665], ["O", 0.4201, 0.7163, 0.8918], ["Ca", 0.9536, 0.6197, 0.7761], ["Ca", 0.3602, 0.036, 0.5111], ["Ca", 0.7574, 0.711, 0.8674], ["Ca", 0.034, 0.8349, 0.417], ["O", 0.2268, 0.4902, 0.4577], ["Ca", 0.9329, 0.0825, 0.4434], ["O", 0.943, 0.702, 0.4422], ["Ca", 0.9095, 0.3506, 0.4483], ["O", 0.496, 0.8089, 0.9612], ["Ca", 0.9947, 0.0081, 0.5456], ["Ca", 0.4846, 0.8726, 0.5998], ["O", 0.9281, 0.4584, 0.661], ["Ca", 0.5971, 0.9567, 0.9422], ["Ca", 0.8549, 0.8545, 0.926], ["O", 0.2417, 0.9851, 0.952], ["O", 0.6805, 0.3989, 0.6953], ["Ca", 0.7841, 0.4564, 0.8728], ["O", 0.4338, 0.4534, 0.6691], ["O", 0.1125, 0.6394, 0.3866], ["Ca", 0.8888, 0.5197, 0.6077], ["O", 0.6054, 0.7209, 0.8345], ["O", 0.4994, 0.4823, 0.4255], ["Ca", 0.2099, 0.6534, 0.5776], ["Ca", 0.4475, 0.3632, 0.7984], ["O", 0.4705, 0.2631, 0.9538], ["O", 0.5716, 0.0371, 0.51], ["Ca", 0.1086, 0.6207, 0.4442], ["O", 0.6208, 0.1054, 0.9802], ["O", 0.231, 0.7875, 0.4209], ["Ca", 0.3829, 0.5405, 0.7179], ["O", 0.9401, 0.4524, 0.9042], ["O", 0.0614, 0.6715, 0.4994], ["O", 0.8269, 0.5105, 0.5353], ["Ca", 0.7025, 0.6285, 0.5502], ["O", 0.9734, 0.6471, 0.7197], ["Ca", 0.025, 0.8147, 0.6148], ["O", 0.4868, 0.7221, 0.4707], ["O", 0.9495, 0.3473, 0.5977], ["Ca", 0.027, 0.0555, 0.6344], ["O", 0.4242, 0.2343, 0.8531], ["Ca", 0.714, 0.7146, 0.6271], ["O", 0.7674, 0.0081, 0.4599], ["O", 0.0613, 0.2097, 0.4543], ["O", 0.3252, 0.5069, 0.5933], ["Ca", 0.6435, 0.3639, 0.4321], ["O", 0.7665, 0.5882, 0.7565], ["Ca", 0.588, 0.6875, 0.9261], ["O", 0.1936, 0.2146, 0.6188], ["O", 0.6607, 0.9206, 0.6248], ["O", 0.7629, 0.482, 0.4556], ["O", 0.175, 0.3433, 0.5439], ["O", 0.637, 0.1103, 0.3917], ["O", 0.6929, 0.236, 0.619], ["O", 0.6805, 0.8374, 0.9036], ["Ca", 0.5065, 0.5732, 0.8567], ["O", 0.3279, 0.575, 0.5193], ["O", 0.3889, 0.0385, 0.586], ["O", 0.3526, 0.7658, 0.5772], ["O", 0.7645, 0.9402, 0.9674], ["Ca", 0.9535, 0.3814, 0.5415], ["O", 0.7483, 0.715, 0.4954], ["O", 0.1622, 0.1567, 0.9873], ["O", 0.4339, 0.1966, 0.6561], ["O", 0.3628, 0.2314, 0.5142], ["O", 0.9347, 0.1776, 0.5287], ["O", 0.8559, 0.7264, 0.591], ["Ca", 0.3101, 0.0645, 0.6387], ["O", 0.0847, 0.828, 0.5587], ["O", 0.1473, 0.6867, 0.6307], ["Ca", 0.4055, 0.1548, 0.9031], ["Ca", 0.626, 0.4653, 0.7427], ["O", 0.9093, 0.0269, 0.5933], ["O", 0.5665, 0.4925, 0.5443], ["O", 0.794, 0.2547, 0.4168], ["O", 0.6498, 0.6006, 0.3897], ["O", 0.237, 0.4577, 0.9575], ["O", 0.9351, 0.9006, 0.6557], ["Ca", 0.3879, 0.8633, 0.4476], ["Ca", 0.6885, 0.4087, 0.5103], ["O", 0.6551, 0.6556, 0.9864], ["Ca", 0.7891, 0.0085, 0.659], ["O", 0.9257, 0.9723, 0.3994], ["Ca", 0.3577, 0.8599, 0.9294], ["O", 0.7488, 0.7703, 0.4134], ["Ca", 0.7839, 0.9002, 0.582], ["Ca", 0.5349, 0.2063, 0.53], ["Ca", 0.3096, 0.3684, 0.8675], ["O", 0.4777, 0.5738, 0.9557], ["Ca", 0.1547, 0.5059, 0.5113], ["O", 0.4619, 0.9802, 0.9039], ["Ca", 0.2981, 0.2924, 0.9676], ["O", 0.9924, 0.4705, 0.413], ["O", 0.6618, 0.5713, 0.8913], ["Ca", 0.8408, 0.5311, 0.7028], ["O", 0.843, 0.581, 0.8345], ["O", 0.3154, 0.8651, 0.5001], ["Ca", 0.2771, 0.19, 0.5666], ["O", 0.8196, 0.9326, 0.5284], ["O", 0.2381, 0.2464, 0.9147], ["O", 0.1691, 0.9404, 0.6268], ["O", 0.5468, 0.6113, 0.7197], ["Ca", 0.1097, 0.3987, 0.9196], ["O", 0.751, 0.6654, 0.679]]}, "definitions": "The barrier for holes is the channel's valence edge less the insulator's, and that for electrons is the insulator's conduction edge less the channel's. By our own rule, the glass's valence edge passes over one filled level for every 20 anions, which in oxides usually puts it 0.2 to 0.7 eV under the highest, and with nitrogen can put it further. Its conduction edge passes over up to as many empty levels that are spread over fewer than ten atoms.", "run_times": ["r²SCAN and HSE06 on the channel's crystal in our DFT code (8 atoms): 64 s on 16 vCPUs (AMD EPYC).", "melt, quench and vibrations of the glass with PET-MAD, 6 runs (112 atoms): 1,870 to 2,284 s each on 4 vCPUs (AMD EPYC).", "r²SCAN relaxation of the glass in our DFT code, 6 runs (112 atoms): 133 to 741 s each on 16 vCPUs (AMD EPYC).", "levels of the glass in our DFT code, once with HSE06 and twice with dielectric-dependent PBE0, 6 runs (112 atoms): 326 to 710 s each on 16 vCPUs (AMD EPYC, Intel Xeon).", "melt and quench of the insulator on the channel with PET-MAD, 10 runs (268 atoms): 1,091 to 1,712 s each on 16 vCPUs (AMD EPYC).", "r²SCAN relaxation of the stack in our DFT code, 10 runs (268 atoms): 513 to 1,572 s each on 16 vCPUs (AMD EPYC, Intel Xeon)."]}